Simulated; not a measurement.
{"formula": "HfTeSe4", "space_group": "C2/m", "property": "spin–orbit splittings at the band edges", "method": {"name": "r²SCAN with spin–orbit coupling", "program": "dft", "known_error": "In our tests on 11 semiconductors with no atom heavier than tellurium, r²SCAN's split-off energies were typically 5% under the measured ones (in Carrier and Wei, arXiv:cond-mat/0403409), while its gaps are usually too narrow, and its spin splittings have had only one test against measurement (Sakano et al., arXiv:1205.3005)."}, "notes": ["The bands, and so the gap, were made self-consistent with spin–orbit coupling, with no atom moved.", "The crystal has an inversion, which with time reversal keeps every level twofold, so no band's spins are split.", "Coordinates of k are in the reciprocal axes of the conventional cell.", "The remaining notes are on the crystal's structure and ground state.", "Without spin–orbit coupling, a narrow gap in r²SCAN+rVV10 of a compound of Sb, Te, Hg or Tl can be too wide as well as too narrow.", "With spin–orbit coupling a gap in r²SCAN+rVV10 is usually too narrow, so it needn't be nearer the real one than the gap without."], "values": {"r²SCAN_gap_without_the_coupling_eV": 0.79, "r²SCAN_gap_with_the_coupling_eV": 0.65, "valence_top_at": "zone-boundary point k = (0, 0, 0.5)", "conduction_bottom_at": "zone-boundary point k = (0, 0, 0.5)", "valence_spin_splitting_meV": 0, "valence_spin_splitting_coefficient_α_eV_Å": 0, "conduction_spin_splitting_meV": 0, "conduction_spin_splitting_coefficient_α_eV_Å": 0}, "structure": {"cell": {"a": 14.006, "b": 3.832, "c": 6.795, "beta": 118.46}, "sites": [["Hf", "2a", 0, 0, 0], ["Te", "2d", 0, 0.5, 0.5], ["Se", "4i", 0.1301, 0, 0.8101], ["Se", "4i", 0.375, 0, 0.7173]], "relaxed_in": "r²SCAN+rVV10", "starting_structure": "a calculated one from the Alexandria database"}, "ground_state": {"method": "r²SCAN+rVV10", "program": "dft", "energy_above_hull_meV_per_atom": 31, "magnetic_order": "none"}, "notes_on_the_results": {"notes": ["Without the coupling, the conduction edge at the zone-boundary point k = (0, 0, 0.5) has three levels within 526 meV. With it, the second pair of levels there lies 497 meV higher than the first, and the third 728 meV higher. The closest fit to one threefold level has a split-off energy of 431 meV. That doesn't count as a value, since levels so far apart may be unrelated, and fit by chance.", "Without the coupling, the valence edge isn't a threefold level that lies clear of the other bands, so it gets no split-off energy."]}, "run_times": {"this_property": ["r²SCAN single point, 2 runs (6 atoms): 7 s (60 k-points) and 19 s (240 k-points) on 4 vCPUs (AMD EPYC).", "r²SCAN single point with band energies (6 atoms, 135 k-points, bands at 214 k-points): 9 s on 16 vCPUs (AMD EPYC).", "r²SCAN single point with band energies (6 atoms, 135 k-points, bands at 22 k-points): 10 s on 4 vCPUs (AMD EPYC).", "r²SCAN+SOC single point with band energies (6 atoms, 96 k-points, with a search for the band edges over many further k-points): 10 s on 16 vCPUs (AMD EPYC).", "Together these used 7.5 vCPU-minutes."]}}